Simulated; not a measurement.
{"formula": "Li2SnN2", "space_group": "P-3m1", "property": "refractive index and optical absorption", "method": {"name": "r²SCAN by independent particles, moved to HSE06's gap, without excitons, local fields, phonons or spin–orbit coupling", "program": "dft", "known_error": "In our tests on 54 crystals with direct gaps over 1.2 eV, it missed the refractive index measured below the gap by 3% on average, while Abbe numbers were about a quarter too high, and absorption near the edge was often only half the measured."}, "notes": ["The onsets share the error of HSE06's gap. In our tests on 150 semiconductors to which it gave 1 to 4 eV, HSE06 missed the measured gap by 0.3 eV on average, and was up to about 1 eV too narrow in ionic ones.", "The remaining notes are on the crystal's structure and ground state.", "The gap in r²SCAN is typically 20 to 30% too narrow, by our tests."], "structure": {"cell": {"a": 3.257, "c": 5.437}, "sites": [["Li", "2d", "1/3", "2/3", 0.3793], ["Sn", "1a", 0, 0, 0], ["N", "2d", "1/3", "2/3", 0.7742]], "relaxed_in": "r²SCAN", "starting_structure": "a calculated one from the Materials Project"}, "values": {"refractive_index_at_long_wavelengths": 2.34, "electronic_permittivity": 5.46, "refractive_index_at_589_nm": 2.43, "refractive_index_at_589_nm_by_polarisation": {"across c": 2.46, "along c": 2.35}, "birefringence_at_long_wavelengths": 0.106, "birefringence_at_589_nm": 0.117, "abbe_number": 20, "onset_of_direct_absorption_at_1_per_μm_eV": 3.47, "onset_above_band_gap_eV": 0.29, "onset_of_direct_absorption_at_10_per_μm_eV": 4.19, "direct_absorption_at_589_nm_per_μm": 0, "efficiency_of_an_ideal_solar_cell_0.5_μm_thick_by_direct_absorption_percent": 1.2}, "ground_state": {"method": "r²SCAN", "program": "dft", "energy_above_hull_meV_per_atom": 0, "magnetic_order": "none"}, "notes_on_the_results": {"notes": ["Every transition is moved up by 0.66 eV, which makes the least direct gap 3.44 eV, as in HSE06. The band gap in HSE06 is 3.18 eV, and without phonons nothing is absorbed between the two.", "The transition across r²SCAN's least direct gap, at Γ, is allowed: its Kane energy 2|p|²/m is 2.87 eV, as a mean over polarisations (0.00 across c and 8.6 along c). That is summed over the 3 transitions within about 0.03 eV of the lowest.", "The polarisations' onsets lie close together: their spread, from where one reaches 1 per μm to where all do, is 0.05 eV.", "Up to 10 eV, the mean ε₂, smoothed by 0.1 eV, has a peak of 11 at 7.3 eV.", "Sunlight (AM1.5G) offers 1.1 mA/cm² above the band gap of 3.18 eV, of which a film 500 nm thick on a mirror, with no reflection at its front, absorbs 0.5 by direct transitions. With only the radiative loss of a perfect absorber with that gap, a film's efficiency would be 1.2%."]}, "run_times": {"this_property": ["HSE06 single point with band energies (5 atoms, 240 k-points, bands at 2 k-points): 8 s on 16 vCPUs (AMD EPYC).", "r²SCAN single point with independent-particle optics (5 atoms, 375 k-points, 28 bands, k·p interpolation between the k-points): 19 s on 4 vCPUs (Intel Xeon).", "r²SCAN single point with independent-particle optics (5 atoms, 375 k-points, 1 k-point for the optics, 8 empty bands): 4 s on 4 vCPUs (Intel Xeon).", "Together these used 3.7 vCPU-minutes."]}}